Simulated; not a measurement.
{"formula": "SrNb2O6", "space_group": "C2/m", "property": "infrared spectrum", "method": {"name": "r²SCAN, from the harmonic vibrations at Γ and the Born charges", "program": "dft", "known_error": "In our tests of r²SCAN on 200 measured infrared and Raman lines of 41 crystals, half of the frequencies were within 1.6% and nine in ten within 7%, soft ones worst, but no intensity was compared with a measurement."}, "notes": ["By symmetry, the optical modes are 8Ag + 4Bg, seen in Raman spectra alone; and 4Au + 8Bu, seen in infrared spectra alone.", "Only a few kinds of bond are examined in naming a mode's motion, so it may also stretch others.", "The lines are at their harmonic, transverse frequencies. Stability away from Γ wasn't calculated. Intensities are areas, averaged over directions and for a mole of the formula as it's written. A relative one has the largest as 100, and is null where symmetry forbids the line. Brackets give the direction of the field that is absorbed. Only the main shares of the kinetic energy are given.", "The remaining notes are on the crystal's structure and ground state.", "In a wide-gap oxide of Ti, V, Nb, Ta, Mo or W, the gap in r²SCAN is typically 0 to 15% below the measured edge of absorption, by our tests."], "caution": "Some of these results are doubtful; see the notes after them.", "structure": {"cell": {"a": 9.989, "b": 3.868, "c": 7.539, "beta": 114.58}, "sites": [["Sr", "2a", 0, 0, 0], ["Nb", "4i", 0.1776, 0, 0.6214], ["O", "4i", 0.0153, 0, 0.6775], ["O", "4i", 0.3, 0, 0.4342], ["O", "4i", 0.3266, 0, 0.8626]], "relaxed_in": "r²SCAN", "starting_structure": "a calculated one from the Alexandria database"}, "values": {"infrared_active_lines": 12, "strongest_line_cm-1": 686, "its_intensity_km_per_mol": 2605, "total_intensity_km_per_mol": 10207, "highest_polar_longitudinal_frequency_cm-1": 893, "lines": [{"frequency_cm-1": 111, "symmetry": "Au (∥ b)", "relative_intensity": 0, "raman_active": false, "kinetic_energy": "Sr 66%, Nb 27%"}, {"frequency_cm-1": 124, "symmetry": "Bu (⊥ b)", "relative_intensity": 6, "raman_active": false, "kinetic_energy": "Sr 72%"}, {"frequency_cm-1": 134, "symmetry": "Bg", "relative_intensity": null, "raman_active": true, "kinetic_energy": "Nb 89%"}, {"frequency_cm-1": 151, "symmetry": "Bu (⊥ b)", "relative_intensity": 9, "raman_active": false, "kinetic_energy": "Sr 60%, O 32%"}, {"frequency_cm-1": 159, "symmetry": "Ag", "relative_intensity": null, "raman_active": true, "kinetic_energy": "Nb 64%, O 36%"}, {"frequency_cm-1": 191, "symmetry": "Bg", "relative_intensity": null, "raman_active": true, "kinetic_energy": "O 91%"}, {"frequency_cm-1": 208, "symmetry": "Ag", "relative_intensity": null, "raman_active": true, "kinetic_energy": "O 54%, Nb 46%"}, {"frequency_cm-1": 215, "symmetry": "Bu (⊥ b)", "relative_intensity": 12, "raman_active": false, "kinetic_energy": "O 73%, Sr 17%"}, {"frequency_cm-1": 247, "symmetry": "Au (∥ b)", "relative_intensity": 38, "raman_active": false, "kinetic_energy": "O 82%, Nb 16%"}, {"frequency_cm-1": 265, "symmetry": "Ag", "relative_intensity": null, "raman_active": true, "kinetic_energy": "O 76%, Nb 24%"}, {"frequency_cm-1": 288, "symmetry": "Bu (⊥ b)", "relative_intensity": 29, "raman_active": false, "kinetic_energy": "O 80%, Nb 18%"}, {"frequency_cm-1": 306, "symmetry": "Au (∥ b)", "relative_intensity": 31, "raman_active": false, "kinetic_energy": "O 90%"}, {"frequency_cm-1": 311, "symmetry": "Ag", "relative_intensity": null, "raman_active": true, "kinetic_energy": "O 65%, Nb 35%"}, {"frequency_cm-1": 321, "symmetry": "Bg", "relative_intensity": null, "raman_active": true, "kinetic_energy": "O 99%"}, {"frequency_cm-1": 371, "symmetry": "Bu (⊥ b)", "relative_intensity": 3, "raman_active": false, "kinetic_energy": "O 96%"}, {"frequency_cm-1": 465, "symmetry": "Ag", "relative_intensity": null, "raman_active": true, "kinetic_energy": "O 99%"}, {"frequency_cm-1": 481, "symmetry": "Au (∥ b)", "relative_intensity": 97, "raman_active": false, "kinetic_energy": "O 95%", "motion": "stretches Nb–O"}, {"frequency_cm-1": 484, "symmetry": "Ag", "relative_intensity": null, "raman_active": true, "kinetic_energy": "O 95%"}, {"frequency_cm-1": 494, "symmetry": "Bu (⊥ b)", "relative_intensity": 33, "raman_active": false, "kinetic_energy": "O 73%, Nb 26%"}, {"frequency_cm-1": 634, "symmetry": "Bg", "relative_intensity": null, "raman_active": true, "kinetic_energy": "O 99%", "motion": "stretches Nb–O"}, {"frequency_cm-1": 686, "symmetry": "Bu (⊥ b)", "relative_intensity": 100, "raman_active": false, "kinetic_energy": "O 87%", "motion": "stretches Nb–O"}, {"frequency_cm-1": 741, "symmetry": "Ag", "relative_intensity": null, "raman_active": true, "kinetic_energy": "O 85%", "motion": "stretches Nb–O"}, {"frequency_cm-1": 810, "symmetry": "Bu (⊥ b)", "relative_intensity": 33, "raman_active": false, "kinetic_energy": "O 93%", "motion": "stretches Nb–O"}, {"frequency_cm-1": 858, "symmetry": "Ag", "relative_intensity": null, "raman_active": true, "kinetic_energy": "O 90%", "motion": "stretches Nb–O"}]}, "ground_state": {"method": "r²SCAN", "program": "dft", "energy_above_hull_meV_per_atom": 23, "magnetic_order": "none"}, "notes_on_the_results": {"notes": ["The second strongest line, at 481 cm⁻¹, is 97% as strong as the strongest, so a small error could make them change places.", "The Born charges, as means over directions and each element's atoms, are 2.80 for Sr, 5.53 for Nb and −2.31 for O. A line's dipole needn't follow from the mean Born charges, since their principal values run from 4.00 to 6.31 for Nb and from −4.95 to −0.87 for O.", "The remaining notes are on the crystal's structure and ground state.", "The crystal lies 23 meV per atom above another structure of this formula, a measured one (COD 1530911) in space group P2_1/c."]}, "run_times": {"this_property": ["r²SCAN DFPT Γ-point phonons, permittivity and Born charges with their ground state (9 atoms, 72 k-points, further k-points of its own for the field's response): 15 s on 16 vCPUs (AMD EPYC)."]}}